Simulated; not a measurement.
{"formula": "SrCu3S3", "space_group": "P6_3/m", "property": "relaxed structure and formation energy", "method": {"name": "r²SCAN", "program": "dft", "known_error": "On compounds other than oxides and halides in our tests, it missed measured formation enthalpies by 0.06 eV per atom and volumes by 1.6% on average. Its competing phases and elements may have used any of our builds. Put on one zero, their energies agreed within 0.13 meV per atom in nine of ten, but about one magnetic run in fifty ended in another state."}, "notes": ["A learned potential took the relaxation's first steps, and DFT finished it. No distortion of lower symmetry was looked for, except any that an order of spins or orbitals brings, so the crystal may be unstable against one.", "The hull is built from a list of measured and predicted phases of these elements, in the same method. Most of those were relaxed by a learned potential and then loosely by DFT, which in a few left the potential's cell as it was.", "In our tests the cohesive energies of 22 transition metals missed by 0.4 eV per atom on average, and a compound carries its elements' errors in proportion.", "The states at the Fermi level are averaged over about 0.1 eV.", "The formation energy is relative to fcc Sr (ferromagnetic in r²SCAN, unlike the real metal; the moments lower that metal by about 8 meV per Sr atom), fcc Cu and orthorhombic S₈.", "Our list of phases has no other structure of this formula, so none was compared."], "structure": {"cell": {"a": 9.524, "c": 3.764}, "sites": [["Sr", "2c", "1/3", "2/3", 0.25], ["Cu", "6h", 0.3199, 0.0234, 0.25], ["S", "6h", 0.3988, 0.2838, 0.25]], "relaxed_in": "r²SCAN", "before_relaxation": {"source": "a calculated one from the Alexandria database", "space_group": "P6_3/m", "cell": {"a": 9.645, "c": 3.776}, "sites": [["Sr", "2c", "1/3", "2/3", 0.25], ["Cu", "6h", 0.3193, 0.0204, 0.25], ["S", "6h", 0.3997, 0.2796, 0.25]]}}, "values": {"formation_energy_eV_per_atom": -0.85, "energy_above_hull_meV_per_atom": 45, "cohesive_energy_eV_per_atom": 4.04, "band_gap_eV": 0.0, "states_at_fermi_level_per_eV_per_atom": 0.34, "unenhanced_sommerfeld_coefficient_mJ_per_K2_per_mol_of_atoms": 0.8, "density_g_per_cm3": 4.21, "volume_Å3_per_atom": 21.12, "magnetic_order": "none", "dimensions_of_bonding": 3, "is_polar": false, "nearest_neighbours_Å": {"Cu–S": 2.2, "Sr–S": 3.01}, "neighbours": {"Sr": "6 S at 3.01 Å [SrS₆ trigonal prism]", "Cu": "3 S (1 at 2.20 and 2 at 2.22 Å) [CuS₃ trigonal plane]", "S": "3 Cu (1 at 2.20 and 2 at 2.22 Å) and 2 Sr at 3.01 Å"}, "shortest_distances_of_other_pairs_Å": {"Sr–Cu": 3.46, "Cu–Cu": 3.49, "Sr–Sr": 3.76}, "lowest_mixture_of_other_formulas": [{"formula": "Cu3S2", "space_group": "P-42_1m", "share_of_atoms": 0.714, "formation_energy_eV_per_atom": -0.267, "structure_is_by_analogy": true}, {"formula": "SrS", "space_group": "Fm-3m", "share_of_atoms": 0.286, "formation_energy_eV_per_atom": -2.464, "structure_is_from": "the Materials Project"}], "energy_above_that_mixture_meV_per_atom": 45}, "notes_on_the_results": {"notes": ["Through its 6 S, Sr shares faces with 2 Sr, edges with 3 Cu, and corners with 12 Cu. Through its 3 S, Cu shares an edge with 1 Sr, and corners with 4 Sr and 6 Cu (Cu–S–Cu 104 to 116°).", "The relaxed crystal is itself among the listed phases, one from Alexandria.", "No lower state came from starting with parallel spins."]}, "run_times": {"relaxation_and_ground_state": ["The learned potential PET-MAD, first guess at the structure, which DFT may not use (14 atoms): 12 s on 4 vCPUs (AMD EPYC).", "r²SCAN single point (14 atoms, 54 k-points, spin-polarised): 13 s on 16 vCPUs (Intel Xeon).", "r²SCAN single point, 4 runs (14 atoms): from 10 s to 31 s (both of those: 144 k-points, spin-polarised, light settings) on 4 vCPUs, summing to 71 s.", "r²SCAN relaxation (14 atoms, 160 k-points, 5 steps): 18 s on 4 vCPUs (Intel Xeon 6975P-C).", "r²SCAN relaxation (14 atoms, 351 k-points, 5 steps): 19 s on 16 vCPUs (AMD EPYC).", "r²SCAN single point with band energies (14 atoms, 176 k-points, bands at 118 k-points): 14 s on 16 vCPUs (AMD EPYC).", "Together these used 19 vCPU-minutes."]}}